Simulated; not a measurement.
{"formula": "Ca11Mn2N10", "space_group": "Cm", "property": "piezoelectric response", "method": {"name": "r²SCAN, from the Berry phases and stresses of strained cells, the Born charges and the vibrations at Γ, at 0 K, with those charges from Berry phases, and with the electronic permittivity in HSE06, in its magnetic order", "program": "dft", "known_error": "In our tests of r²SCAN on three crystals like wurtzite, d₃₃ was 2 to 20% from the measured one, and a soft crystal's coefficients, or those whose electrons' and atoms' parts largely cancel, can be much further off; none of those tests was on a magnet."}, "notes": ["Perturbation theory here doesn't take r²SCAN with spin, so the electronic permittivity, on which k² and g rest in part, is HSE06's. In our tests HSE06's electronic permittivity was 5% below the measured one in MnO, and 7 to 25% below PBEsol+U's in four oxides.", "The coefficients are the independent ones of one domain, in Voigt's notation, with x along a and y in the plane of a and b. e is for a held strain, and d for a free crystal. Both change sign in the inverted crystal.", "The remaining notes are on the crystal's structure and ground state.", "r²SCAN can choose the wrong magnetic order, or give one to a crystal that really has none."], "caution": "Some of these results are doubtful; see the notes after them.", "values": {"largest_longitudinal_e_C_per_m2": 1.47, "largest_longitudinal_d_pC_per_N": 35.0, "largest_shear_d_pC_per_N": 83.5, "size_of_hydrostatic_d_pC_per_N": 8.7, "largest_longitudinal_g_mV_m_per_N": 127, "largest_thickness_coupling_k2_percent": 10.9, "largest_shear_thickness_coupling_k2_percent": 28.0, "largest_clamped_film_e31f_C_per_m2": 1.82, "largest_harvesting_figure_GPa": 12.0, "e_C_per_m2": {"e11": 0.63, "e12": 0.63, "e13": 0.08, "e15": 0.17, "e24": 1.09, "e26": 1.01, "e31": -0.03, "e32": 0.23, "e33": 0.05, "e35": -0.01}, "d_pC_per_N": {"d11": 5.2, "d12": 5.6, "d13": -2.1, "d15": 11.1, "d24": 66.3, "d26": 50.8, "d31": -0.8, "d32": 2.3, "d33": 0.0, "d35": -0.3}, "elastic_constants_GPa": {"C11": 124, "C12": 27.7, "C13": 33.3, "C22": 112, "C23": 37.8, "C33": 124, "C44": 22.0, "C55": 20.7, "C66": 29.3, "C15": -8.1, "C25": -4.8, "C35": -3.8, "C46": -7.2}}, "structure": {"cell": {"a": 6.327, "b": 10.416, "c": 12.293, "beta": 93.53}, "sites": [["Ca", "2a", 0, 0, 0], ["Ca", "2a", 0.2025, 0, 0.3627], ["Ca", "2a", 0.4202, 0, 0.6184], ["Ca", "4b", 0.017, 0.1951, 0.6103], ["Ca", "4b", 0.1007, 0.3066, 0.3794], ["Ca", "4b", 0.4097, 0.2154, 0.8655], ["Ca", "4b", 0.4544, 0.1965, 0.1186], ["Mn", "2a", 0.7884, 0, 0.2407], ["Mn", "2a", 0.8301, 0, 0.7476], ["N", "2a", 0.0878, 0, 0.7282], ["N", "2a", 0.5148, 0, 0.2555], ["N", "4b", 0.1637, 0.1965, 0.9957], ["N", "4b", 0.1873, 0.3577, 0.7296], ["N", "4b", 0.3073, 0.166, 0.494], ["N", "4b", 0.4088, 0.3575, 0.2641]], "relaxed_in": "r²SCAN", "starting_structure": "a calculated one from the Alexandria database"}, "ground_state": {"method": "r²SCAN", "program": "dft", "energy_above_hull_meV_per_atom": 79, "magnetic_order": "ferromagnetic", "kind_of_order_is_decided_in_this_method": false}, "notes_on_the_results": {"notes": ["Those differ slightly, which adds to the error of any difference between the runs, and can by itself fail a check.", "The longitudinal e is largest in size along (x, y, z) = (0.50, 0.78, 0.36), at +1.47 C/m². Of that, +0.02 comes from the electrons with the atoms held, and +1.45 from the atoms' shifts.", "A plate's most nearly longitudinal thickness vibration has a coupling k² of up to 10.9%, with the plate's normal along (x, y, z) = (0.56, 0.68, 0.47). Along it, the static permittivity with the cell held is 21.6, and the stiffness against stretching is 82 GPa. A shear thickness vibration's k² is up to 28.0%, with the normal along b. Its motion is along (x, y, z) = (0.38, 0.00, 0.93), with an e of 1.39 C/m² in size and a stiffness at zero field of 18.0 GPa. The static permittivity along that normal is 31.2.", "In a film that its substrate holds in the plane, the transverse coefficient e₃₁,f, which is the charge on its faces for a stretch in the plane, is up to 1.82 C/m² in size, with the film's normal along (x, y, z) = (0.16, 0.89, 0.42). With that normal, e₃₁,f is −1.82 C/m² for a stretch along (x, y, z) = (0.30, −0.45, 0.84), against −0.68 for one across that. Of the −1.82, +0.02 comes from the electrons with the atoms held, and −1.84 from the atoms' shifts, to which the vibration at 64 cm⁻¹ (78% Ca and 20% N, by kinetic energy) gives −1.08. The harvesting figure e₃₁,f²/ε is up to 12.0 GPa, with the normal along (x, y, z) = (0.25, 0.84, 0.48), where e₃₁,f is 1.77 C/m² in size and the film's relative permittivity is 29.3.", "In size, the largest longitudinal d is 35.0 pC/N, along (x, y, z) = (0.40, 0.81, 0.43). The largest voltage coefficient g of a plate with electrodes on its faces, which is d over the free crystal's permittivity, both along its normal, is 127 mV m/N, along (x, y, z) = (0.51, 0.66, 0.55). The largest shear coefficient of any cut is 83.5 pC/N in size, with the field along b, and the shear in a plane that contains the field. The hydrostatic coefficient, which is the polarisation that an equal pressure on all sides gives, is 8.7 pC/N in size.", "A comparison in PBEsol, with a U of 3.9 eV on Mn, on the crystal relaxed again, gave no result. In PBEsol+U the least direct gap is only 0.19 eV, under our limit of 0.3 eV, below which the response to a field may not be converged. That relaxation, and any run in PBEsol with phonons or Berry phases, count in this record's times, but not in its values.", "The remaining notes are on the crystal's structure and ground state.", "The magnetic order is undecided, since the lowest states are too close to rank with confidence.", "Without a U, the gap in r²SCAN of a compound with moments on an open d shell can be several times too narrow."]}, "run_times": {"this_property": ["r²SCAN finite-difference Γ-point phonons with their ground state (23 atoms, 108 k-points, spin-polarised): 26 min on 16 vCPUs (AMD EPYC).", "r²SCAN single point with Berry-phase polarisation, 86 runs (23 atoms, spin-polarised): from 20 s (108 k-points) to 97 s (256 k-points) on 16 vCPUs (AMD EPYC), summing to 55 min.", "HSE06 single point (23 atoms, 24 k-points, spin-polarised): 72 s on 16 vCPUs (AMD EPYC).", "HSE06 DFPT permittivity and Born charges with their ground state (23 atoms, 24 k-points, further k-points of its own for the field's response, spin-polarised): 8.2 min on 32 vCPUs (AMD EPYC).", "r²SCAN finite-difference Γ-point phonons with their ground state (23 atoms, 384 k-points, spin-polarised): 2.6 h on 16 vCPUs (AMD EPYC).", "PBEsol+U single point, 8 runs (23 atoms, spin-polarised): from 10 s (18 k-points, light settings) to 35 s (32 k-points) on 4 vCPUs (AMD EPYC), summing to 2.6 min.", "PBEsol+U single point, 2 runs (23 atoms, spin-polarised): 19 s (108 k-points) and 21 s (128 k-points) on 16 vCPUs (AMD EPYC).", "PBEsol+U search for the lowest filling of the orbitals, 2 runs (23 atoms, 9 k-points, spin-polarised, light settings): 13 to 58 s each on 4 vCPUs (AMD EPYC).", "PBEsol+U relaxation (23 atoms, 50 k-points, spin-polarised, 7 steps): 30 s on 16 vCPUs (AMD EPYC).", "PBEsol+U single point with band energies, 2 runs (23 atoms, 108 k-points, spin-polarised): 21 s (bands at 13 k-points) and 36 s (bands at 109 k-points) on 16 vCPUs (AMD EPYC).", "Together these used 69 vCPU-hours."]}}